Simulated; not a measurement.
{"formula": "MnF5", "space_group": "P2_1", "property": "surface energy and band edges", "of": {"face": "(0 1 1)", "terminations": ["F, with F at 0.48 Å and F at 0.89 Å beneath it as cut", "F, with F at 0.13 Å and F at 0.36 Å beneath it as cut"]}, "method": {"name": "r²SCAN+rVV10 on a slab, with HSE06 for the band edges that are marked so", "program": "dft", "known_error": "Magnets with a gap are untested, and on ten faces of other crystals ionisation energies were on average 0.8 eV too low in r²SCAN and 0.4 eV off in HSE06, and up to 1.7 and 1.1 too low."}, "notes": ["The slab was started in the crystal's magnetic order, and no other was tried at the face.", "Layers, chains or molecules can stay where the learned potential left them, with forces under the limit, so the outer atoms' moves are unsure.", "The moments are sizes, for each element's outermost atoms, however deep those lie. Each is within a sphere whose radius is about 0.4 of its atom's shortest bond, so a change in that bond at the face changes the value by that alone.", "The cut breaks no bond between nearest neighbours.", "The slab's two sides differ, so its energy and stress are their means, and any pair of numbers is in the order of the terminations.", "The slab's atoms weren't shaken in DFT, so any distortion that orders the orbitals at the face may have been missed. In our tests with a U on six faces whose ions have a choice of orbitals, shaking lowered two surface energies, by 12 and 23%.", "The slab is bare and stoichiometric. A learned potential (PET-OMat) chose its cut and starting positions, from which r²SCAN+rVV10 relaxed it, with its middle held. A reconstruction may have been missed.", "The remaining notes are on the crystal's structure and ground state.", "Without a U, the gap in r²SCAN+rVV10 of a compound with moments on an open d shell can be several times too narrow.", "r²SCAN+rVV10 can choose the wrong magnetic order, or give one to a crystal that really has none."], "caution": "Some of these results are doubtful; see the notes after them.", "structure": {"cell": {"a": 5.146, "b": 8.592, "c": 6.709, "beta": 95.31}, "sites": [["Mn", "2a", 0.1656, 0, 0.0557], ["Mn", "2a", 0.2882, 0.4082, 0.587], ["F", "2a", 0.1539, 0.1341, 0.2422], ["F", "2a", 0.1999, 0.8302, 0.929], ["F", "2a", 0.0426, 0.5868, 0.1181], ["F", "2a", 0.1259, 0.4021, 0.8377], ["F", "2a", 0.4399, 0.4098, 0.3739], ["F", "2a", 0.4342, 0.0831, 0.969], ["F", "2a", 0.3811, 0.8869, 0.2598], ["F", "2a", 0.0118, 0.9205, 0.5416], ["F", "2a", 0.2829, 0.2112, 0.6161], ["F", "2a", 0.3226, 0.6019, 0.639]], "relaxed_in": "r²SCAN+rVV10", "starting_structure": "a guess, made by putting other elements into another crystal's structure, and relaxing or resizing it with learned potentials", "slab": {"atoms": 96, "thickness_A": 21.1, "surface_cell": {"a": 5.15, "b": 10.9, "gamma": 93.3}}}, "values": {"mean_surface_energy_J_per_m2": 0.12, "ionisation_energy_eV": [9.62, 9.82], "electron_affinity_eV": [9.25, 9.45], "ionisation_energy_hse06_eV": [11.46, 11.53], "electron_affinity_hse06_eV": [9.21, 9.29], "mean_tensile_surface_stress_averaged_over_directions_N_per_m": -0.1, "outer_atoms_move_out_from_slab_middle_A": [{"F": 0.07}, {"F": -0.04}], "moment_within_spheres_of_topmost_atoms_μB": [{"Mn": 1.64}, {"Mn": 1.65}], "their_moment_within_spheres_in_the_crystal_μB": [{"Mn": 1.66}, {"Mn": 1.66}]}, "ground_state": {"method": "r²SCAN+rVV10", "program": "dft", "energy_above_hull_meV_per_atom": 11, "magnetic_order": "ferromagnetic"}, "notes_on_the_results": {"notes": ["The electron affinity lies outside the usual range, so it may be wrong.", "In r²SCAN+U+rVV10 (U = 1.7 eV on Mn) the crystal has a gap of 0.46 eV. Here it's relaxed and cut without the U, which our slabs keep only for closed shells, or for magnets with a clear gap. The slab's d or f electrons may still have settled in other orbitals than the crystal's, which isn't checked directly.", "The remaining notes are on the crystal's structure and ground state.", "The crystal's relaxation moved far from the starting structure."]}, "run_times": {"this_property": ["The learned potential PET-OMat, first guess at the structure, which DFT may not use (24 atoms): 15 s on 4 vCPUs (Intel Xeon).", "The learned potential PET-OMat, screening and relaxations of candidate slabs, 5 runs: from 3.2 min (at most 96 atoms, 1 face) to 12 min (at most 96 atoms, 12 faces) on 16 vCPUs (AMD EPYC), summing to 32 min.", "r²SCAN+rVV10 single point, 21 runs (spin-polarised): from 27 s (24 atoms, 120 k-points) to 14 min (120 atoms, 12 k-points, cell with vacuum) on 16 vCPUs, summing to 59 min.", "r²SCAN+rVV10 single point (120 atoms, 44 k-points, spin-polarised, cell with vacuum): 26 min on 32 vCPUs (Intel Xeon).", "r²SCAN+rVV10 relaxation in a fixed cell, 8 runs (spin-polarised, cell with vacuum): from 65 s (48 atoms, 15 k-points, 6 steps) to 17 min (120 atoms, 10 k-points, 7 steps) on 16 vCPUs, summing to 55 min.", "r²SCAN+rVV10 single point with band energies, 6 runs (spin-polarised): from 16 s (24 atoms, 72 k-points, bands at 1 k-point) to 12 min (120 atoms, 12 k-points, bands at 22 k-points, cell with vacuum) on 16 vCPUs, summing to 32 min.", "HSE06 single point, 5 runs (spin-polarised): from 46 s (24 atoms, 24 k-points) to 22 min (72 atoms, 8 k-points, cell with vacuum) on 16 vCPUs, summing to 68 min.", "Together these used 79 vCPU-hours.", "These runs were for 5 cuts of its faces together."]}}